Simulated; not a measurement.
{"formula": "Ba2PdZn6Al", "space_group": "R-3m", "property": "plasma frequency and Fermi velocity", "method": {"name": "r²SCAN", "program": "The DFT code and BoltzTraP2 26.3.1", "known_error": "In our tests on 28 metals, its plasma frequencies missed the measured ones by 13% in the median and were mostly too high, most of all in the magnets Fe and FeSn, at 1.7 and 2.6 times the measured."}, "notes": ["BoltzTraP2 interpolated the bands from 781 irreducible k-points. The sums over the Fermi surface are at 300 K, without spin–orbit coupling. The plasma frequency is Drude's, unscreened. All electrons are taken to have one mean free path λ, which isn't calculated. Correlations that make electrons heavier are left out."], "values": {"plasma_frequency_eV": 2.86, "rms_fermi_velocity_1e5_m_per_s": 3.87, "resistivity_times_mean_free_path_1e-16_ohm_m2": 24.7, "lowest_plasma_frequency_eV": 2.84, "highest_plasma_frequency_eV": 2.91, "resistivity_times_mean_free_path_along_best_axis_1e-16_ohm_m2": 23.8, "resistivity_times_mean_free_path_along_worst_axis_1e-16_ohm_m2": 25.1}, "structure": {"cell": {"a": 6.64, "c": 17.684}, "sites": [["Ba", "6c", 0, 0, 0.2061], ["Pd", "3a", 0, 0, 0], ["Zn", "18h", 0.1319, 0.8681, 0.6204], ["Al", "3b", 0, 0, 0.5]], "relaxed_in": "r²SCAN", "starting_structure": "a calculated one from the Alexandria database"}, "ground_state": {"method": "r²SCAN", "program": "dft", "energy_above_hull_meV_per_atom": 75, "magnetic_order": "none"}, "notes_on_the_results": {"notes": ["The plasma frequency is 2.84 eV in the ab plane and 2.91 along c, with a root mean square of 2.86. On their own k-mesh, these sums have 0.47 states per eV and atom at the Fermi level.", "The resistivity times λ is 25.1 × 10⁻¹⁶ Ω m² in the ab plane and 23.8 along c, with a harmonic mean of 24.7."]}, "run_times": {"this_property": ["r²SCAN single point with band energies (10 atoms, 6×6×6 k-mesh, bands at 44 k-points): 22 s on 4 vCPUs (Intel Xeon).", "r²SCAN single point with band energies, 6 runs (10 atoms, 6×6×6 k-mesh): from 16 s (bands at 288 k-points) to 31 s (bands at 781 k-points) on 16 vCPUs (Intel Xeon), summing to 2.2 min.", "BoltzTraP2, band interpolation and Boltzmann transport, 4 runs (10 atoms, 5 bands): from 2 s (44 irreducible k-points) to 5 s (781 irreducible k-points) on 4 vCPUs (AMD EPYC), summing to 13 s.", "Together these used 37 vCPU-minutes."]}}